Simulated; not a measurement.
{"formula": "Rb4NaCu3F12", "space_group": "I4/mmm", "property": "effective masses", "method": {"name": "r²SCAN without spin–orbit coupling or phonons, as the bare bands' conductivity masses, averaged over each edge's carriers at 300 K", "program": "The DFT code and BoltzTraP2 26.3.1", "known_error": "We have no test on magnets, whose masses depend strongly on the functional."}, "notes": ["A carrier's mass is the harmonic mean over directions.", "The distance to the next band is the least at one k-point, among the states within 0.1 eV of the edge.", "The moments are held in their order, which a real crystal may have lost at 300 K. Another order, even of nearly the same energy, can halve or double a heavy mass.", "Values are capped at 50 mₑ. A heavier mass is only rough, and the interpolation's noise can make it far too light.", "The calculated cell is nearly 8 copies of a smaller one. That folds the bands, so the next band can be the same one, brought from another wavevector.", "The remaining notes are on the crystal's structure and ground state.", "r²SCAN can choose the wrong magnetic order, or give one to a crystal that really has none."], "caution": "Some of these results are doubtful; see the notes after them.", "values": {"electron_mass_mₑ": 0.8, "electron_masses_by_direction_mₑ": {"in the ab plane": 0.54, "along c": "over 50"}, "electron_density_of_states_mass_mₑ": 1.8, "effective_density_of_conduction_states_at_300_K_per_cm3": 5.9e+19, "distance_to_the_next_conduction_band_of_its_spin_eV": 0.52, "hole_mass_mₑ": 0.99, "hole_masses_by_direction_mₑ": {"in the ab plane": 0.73, "along c": 3.5}, "hole_density_of_states_mass_mₑ": 4.6, "effective_density_of_valence_states_at_300_K_per_cm3": 2.5e+20, "distance_to_the_next_valence_band_of_its_spin_eV": 0.0}, "structure": {"cell": {"a": 8.325, "c": 8.143}, "sites": [["Rb", "8f", 0.25, 0.25, 0.25], ["Na", "2a", 0, 0, 0], ["Cu", "2b", 0, 0, 0.5], ["Cu", "4c", 0, 0.5, 0], ["F", "4d", 0, 0.5, 0.25], ["F", "4e", 0, 0, 0.2695], ["F", "8i", 0.2766, 0, 0], ["F", "8j", 0.2629, 0.5, 0]], "relaxed_in": "r²SCAN", "starting_structure": "a calculated one from the Alexandria database"}, "ground_state": {"method": "r²SCAN", "program": "dft", "energy_above_hull_meV_per_atom": 0, "magnetic_order": "antiferromagnetic", "kind_of_order_is_decided_in_this_method": false}, "notes_on_the_results": {"notes": ["Electrons: 0.54 mₑ in the ab plane and 140 along c, with a harmonic mean of 0.80. Their density-of-states mass, with all bands and valleys, is 1.77 mₑ. At the edge's own wavevector, the next band of its spin lies 0.60 eV higher. Among the states within 0.1 eV of the edge, that vertical distance falls to about 0.52 eV.", "The gap of these bands, 0.40 eV, is well under HSE06's, 1.61, but HSE06 can overstate the gaps of such compounds, so either may be the nearer.", "The real crystal may be a metal, without these band edges.", "The remaining notes are on the crystal's structure and ground state.", "The crystal's relaxation began in space group Im-3m with 20 atoms in the primitive cell, and didn't keep that symmetry.", "The magnetic order is undecided, since the states that were compared may fill their orbitals differently.", "Against the structure on which the magnetic orders were first compared, the lowest one's relaxation strains the crystal by up to 1.3% and shifts atoms by up to 0.11 Å.", "Without a U, the gap in r²SCAN of a compound with moments on an open d shell can be several times too narrow."]}, "run_times": {"this_property": ["r²SCAN single point with band energies, 9 runs (40 atoms, 256 k-points, spin-polarised): from 42 s (bands at 2 k-points) to 5.5 min (bands at 242 k-points) on 16 vCPUs, summing to 22 min.", "BoltzTraP2, band interpolation and Boltzmann transport (40 atoms, 6 bands, 599 irreducible k-points): 13 s on 4 vCPUs (Intel Xeon).", "Together these used 6.0 vCPU-hours."]}}